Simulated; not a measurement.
{"formula": "La3NiPt2ZnSn2", "space_group": "Amm2", "property": "Bader charges", "method": {"name": "r²SCAN, with Bader's analysis of the density", "program": "our DFT code", "known_error": "In our tests on over 100 crystals, our DFT code's and VASP's mean charges of an element differed by 0.01 e in the median, and by about 0.3 e at most, in perchlorates, where our DFT code's match a calculation with all the electrons."}, "notes": ["A Bader charge is not an oxidation state: in a salt it's usually smaller, and in an alloy it also counts how the atoms share the space.", "Our own script averages the atoms' charges, and gives any maximum of the density on a bond between two like atoms of a non-metal or metalloid to those atoms.", "Electrons between the atoms, as in an electride, count as an atom's unless the density has a maximum there.", "The values leave out spin–orbit coupling."], "values": {"mean_charges_e": {"La": 1.49, "Ni": -0.67, "Pt": -1.54, "Zn": -0.15, "Sn": -0.28}, "mean_basin_volumes_Å3": {"La": 21.4, "Ni": 17.2, "Pt": 27.3, "Zn": 18.4, "Sn": 24.8}}, "structure": {"cell": {"a": 4.123, "b": 13.106, "c": 7.544}, "sites": [["La", "2a", 0, 0, 0], ["La", "4d", 0, 0.2038, 0.3659], ["Ni", "2a", 0, 0, 0.5767], ["Pt", "4e", 0.5, 0.1646, 0.076], ["Zn", "2b", 0.5, 0, 0.3433], ["Sn", "4e", 0.5, 0.1157, 0.6878]], "relaxed_in": "r²SCAN", "starting_structure": "a calculated one from the Open Quantum Materials Database"}, "ground_state": {"method": "r²SCAN", "program": "our DFT code", "energy_above_hull_meV_per_atom": 21, "magnetic_order": "none"}, "run_times": {"this_property": ["Our DFT code, r²SCAN single point with Bader charges (9 atoms, 480 k-points): 67 s on 4 vCPUs (AMD EPYC)."]}}